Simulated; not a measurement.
{"formula": "LaYMg2", "space_group": "P4/mmm", "property": "electric field gradients and quadrupole couplings", "method": {"name": "r²SCAN", "program": "dft", "known_error": "In our tests on 74 crystals, none a known magnet or with a U, 83 quadrupole couplings lay typically 10% from the measured ones, but small ones can be far off, and in four salts with nearly degenerate d orbitals Fe's Mössbauer splittings were mostly 1.6 to 3 times too large."}, "notes": ["The gradients are for atoms at rest. Vzz is the tensor's principal value of largest size. A coupling is the size of eQVzz/h, for the isotope's tabulated quadrupole moment Q (Stone, IAEA, INDC(NDS)-0833, 2021).", "The gradients are those of the magnetic state, whose order, uneven filling of the orbitals or slight distortion can give a site a gradient or an asymmetry that the structure's symmetry forbids. Where it makes a site's atoms differ, the largest is given. An NQR line leaves out the hyperfine field of that order, which would split it."], "caution": "Some of these results are doubtful; see the notes after them.", "values": {"sites": {"La": {"Vzz_1e21_V_per_m2": 2.22, "asymmetry": 0.0, "Vzz_axis": "along c", "isotope": "139La", "quadrupole_coupling_size_MHz": 11.1, "highest_NQR_line_MHz": 2.37}, "Y": {"Vzz_1e21_V_per_m2": -0.24, "asymmetry": 0.0}, "Mg": {"Vzz_1e21_V_per_m2": 0.61, "asymmetry": 0.75, "isotope": "25Mg", "quadrupole_coupling_size_MHz": 2.94, "highest_NQR_line_MHz": 0.811}}}, "structure": {"cell": {"a": 5.507, "c": 3.882}, "sites": [["La", "1a", 0, 0, 0], ["Y", "1c", 0.5, 0.5, 0], ["Mg", "2e", 0, 0.5, 0.5]], "relaxed_in": "r²SCAN", "starting_structure": "a calculated one from the Alexandria database"}, "ground_state": {"method": "r²SCAN", "program": "dft", "energy_above_hull_meV_per_atom": 14, "magnetic_order": "antiferromagnetic"}, "notes_on_the_results": {"notes": ["At Y and Mg, a coarser mesh of k-points may change the gradient by up to a quarter, or by 0.04 × 10²¹ V/m² where it is small.", "The remaining notes are on the crystal's structure and ground state.", "Another structure of this formula, one from the Materials Project in space group Fm-3m, lies 12 meV per atom below the crystal.", "Only some starts reach its moments, and DFT often gives such a metal moments that the real one lacks, so this one's may not be real."]}, "run_times": {"this_property": ["r²SCAN single point with electric field gradients, 2 runs (8 atoms, spin-polarised): 31 s (784 k-points) and 59 s (1,664 k-points) on 16 vCPUs (Intel Xeon)."]}}